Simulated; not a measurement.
{"property": "segregation of a dopant, solute or vacancy to a planar fault", "host": "Zr", "host_structure": "hcp", "fault": "I2 stacking fault on (0 0 0 1)", "guest": "Pd on a site of Zr", "series": ["Guests on sites of Zr at the I2 stacking fault on (0 0 0 1) in hcp Zr"], "definition": "A segregation energy is that of the cell with the guest at a site, less that with it at the reference, 11.6 Å from the fault's middle. A negative one means that the fault binds the guest.", "method": "r²SCAN, with plane waves and PAW, in a fixed periodic cell of 120 sites, in which the faults lie 26 Å apart and the guest 11.2 Å from its images. The learned potential PET-MAD, which knows no charge, relaxed 12 starts, with the guest or its neighbours pushed off each site. r²SCAN relaxed every atom, from each ideal site, keeping each start's symmetry. The plane waves faded out smoothly about a cutoff of 390 eV, with Gaussian smearing of 0.2 eV, and energies are taken to zero width. It was relaxed on 3×3×1 k-points, and its energy is on 6×6×2. The DFT code's search for lower electronic states ran on each final structure, on the coarser mesh, and included magnetic ones. PBEsol and RPBE repeated the main sites as single points on r²SCAN's structures, at 360 and 360 eV. The structures were scaled by 0.986 for PBEsol and 1.007 for RPBE, which brings the pure host to that functional's own volume. There is no spin–orbit coupling, and no vibration or temperature. Neighbours are listed out to 3.89 Å, or to 1.22 times the nearest one's distance if that is more.", "known_errors": "No segregation energy has been checked directly. The changes that they imply in an intrinsic fault's energy missed their check against four measured alloys of Cu and Ag, with 5 to 10% of solute: all fell, as measured, but the median error was 75% (8 mJ/m²), and the three of Cu fell too far. Wider or longer cells, or denser k-meshes, moved the energies of ten substitutional solutes in nonmagnetic elemental metals by 0.005 eV (5%) on average, and at most by 0.02. Larger cells weren't tried in compounds. A search with three times the starts and no symmetry changed one of 13 cases drawn at random, none of them an interstitial, by over 0.01 eV. That was Ni in TiN, by 0.06, which can leave its site in several directions. A metal's expansion is an estimate, corrected by the finer mesh's stress and a guessed stiffness, and can differ by 0.05 Å from its relaxed structure's.", "segregation_energy_on_the_site_nearest_the_fault's_middle_eV": {"r2SCAN": -0.005, "PBEsol": 0.046, "RPBE": -0.002}, "agreement": "A method is within 0.01 of zero, so the sign is unsure. They span 0.051, or 289% of their mean size.", "lowest_site_near_the_fault": {"height_ang": -3.88, "segregation_energy_eV": {"r2SCAN": -0.216, "PBEsol": -0.144, "RPBE": -0.157}}, "sites": [{"height_ang": -1.29, "segregation_energy_eV": {"r2SCAN": -0.005, "PBEsol": 0.046, "RPBE": -0.002}, "r2SCAN": {"without_the_guest": {"stacking": "cubic", "neighbours_ang": "6 Zr at 3.195, 6 Zr at 3.245"}, "neighbours_ang": "1 Zr at 3.100, 2 Zr at 3.122, 2 Zr at 3.149, 2 Zr at 3.194, 3 Zr at 3.219, 2 Zr at 3.222", "move_off_the_site_ang": 0.04, "segregation_on_the_coarser_mesh_eV": -0.044}}, {"height_ang": -3.88, "segregation_energy_eV": {"r2SCAN": -0.216, "PBEsol": -0.144, "RPBE": -0.157}, "r2SCAN": {"without_the_guest": {"stacking": "hexagonal", "neighbours_ang": "6 Zr at 3.195, 6 Zr at 3.245"}, "neighbours_ang": "2 Zr at 3.057, 1 Zr at 3.067, 2 Zr at 3.118, 1 Zr at 3.125, 2 Zr at 3.226, 4 Zr at 3.244", "move_off_the_site_ang": 0.03, "segregation_on_the_coarser_mesh_eV": -0.249}}, {"height_ang": -9.04, "segregation_energy_eV": {"r2SCAN": 0.001}, "r2SCAN": {"without_the_guest": {"stacking": "hexagonal", "neighbours_ang": "6 Zr at 3.185, 6 Zr at 3.245"}, "neighbours_ang": "5 Zr at 3.097, 1 Zr at 3.101, 2 Zr at 3.214, 4 Zr at 3.219", "move_off_the_site_ang": 0.01, "segregation_on_the_coarser_mesh_eV": -0.006}}, {"height_ang": -11.62, "role": "the reference", "stands_at_eV": 0.0, "r2SCAN": {"without_the_guest": {"stacking": "hexagonal", "neighbours_ang": "6 Zr at 3.187, 6 Zr at 3.245"}, "neighbours_ang": "3 Zr at 3.094, 3 Zr at 3.104, 2 Zr at 3.213, 4 Zr at 3.218", "move_off_the_site_ang": 0.01}}], "change_in_the_fault's_energy_for_each_percent_of_those_sites_mJ_per_m2": {"about": "It's an estimate for dilute guests spread at random, with no segregation. One part sums the energies on the 4 atomic planes of Zr nearest the fault, and is uncertain by about 0.4, from the reference alone. The other is from the clean fault's energies in the DFT code under biaxial strains of ±2%, as each per cent changes the lattice by −0.168%, taken as alike along all axes.", "r2SCAN": -9.2, "its_parts": {"from_the_sites": -7.8, "from_the_lattice": -1.4}}, "relaxation_volume_at_the_reference_from_the_cell's_pressure_r2SCAN_ang3": -11.9, "clean_fault_r2SCAN": {"energy_mJ_per_m2": 286, "expansion_along_the_normal_ang": 0.04, "volume_for_each_site_ang3": 23.54}, "perfect_crystal_r2SCAN": {"space_group": "P6_3/mmc (194)", "unstrained_cell_to_which_the_indices_refer": {"a_ang": 3.245, "b_ang": 3.245, "c_ang": 5.155, "alpha": 90.0, "beta": 90.0, "gamma": 120.0}, "bulk_modulus_at_fixed_shape_and_sites_GPa": 95}, "structures_r2SCAN": {"about": "The atoms are those nearest the guest, in Å from it, with z along the fault's normal.", "cell_ang": [[9.734, -5.62, 0.0], [0.0, 11.24, 0.0], [-1.622, -0.937, 25.819]], "at_a_height_of_-1.29_ang": ["Pd 0.000 0.000 0.000", "Zr -1.566 -0.904 -2.517", "Zr 1.579 -0.911 -2.534", "Zr 0.001 1.822 -2.534", "Zr 0.022 -1.832 2.561", "Zr -1.575 0.935 2.561", "Zr 1.581 2.774 0.034", "Zr 3.193 -0.018 0.034", "Zr 1.640 0.947 2.601", "Zr 1.613 -2.787 0.023", "Zr -1.607 2.790 0.023", "Zr -1.626 -2.782 0.027", "Zr -3.222 -0.017 0.027", "Zr 3.265 1.885 -2.574", "Zr 0.002 -3.771 -2.579", "Zr -3.265 1.888 -2.579", "Zr -3.272 -1.889 2.635", "Zr 3.311 -1.889 2.632", "Zr 0.020 3.811 2.632", "Zr 0.002 0.001 -5.088", "Zr -1.592 -0.919 5.157", "Zr 1.634 -0.925 5.165", "Zr 0.015 1.878 5.165", "Zr 4.842 -0.931 -2.526", "Zr 1.614 4.659 -2.526", "Zr 3.233 -3.730 -2.529", "Zr -1.614 4.665 -2.529", "Zr -1.609 -4.633 2.606", "Zr -4.816 0.923 2.606", "Zr 1.654 -4.634 2.611"], "at_the_reference": ["Pd 0.000 0.000 0.000", "Zr 1.586 -0.915 2.492", "Zr 0.001 1.831 2.492", "Zr -1.587 -0.916 2.497", "Zr 1.586 -0.914 -2.506", "Zr 0.001 1.830 -2.506", "Zr -1.584 -0.915 -2.509", "Zr -1.547 -2.816 -0.009", "Zr -3.212 0.068 -0.009", "Zr 1.668 2.752 -0.009", "Zr 3.217 0.069 -0.009", "Zr 1.552 -2.820 -0.009", "Zr -1.666 2.754 -0.009", "Zr 0.000 -3.773 2.582", "Zr -3.267 1.886 2.582", "Zr 3.268 1.887 2.583", "Zr 0.001 -3.773 -2.597", "Zr -3.267 1.888 -2.597", "Zr 3.269 1.887 -2.598", "Zr -0.001 -0.001 5.035", "Zr 0.003 0.001 -5.058", "Zr -4.842 -0.916 2.556", "Zr -3.214 -3.735 2.556", "Zr 3.214 -3.736 2.559", "Zr -1.628 4.652 2.559", "Zr 3.216 -3.735 -2.571", "Zr 4.843 -0.916 -2.570", "Zr -1.627 4.652 -2.571", "Zr 1.628 4.652 -2.570", "Zr -4.825 -2.786 -0.009"]}, "run_times": ["r²SCAN relaxation of the perfect crystal, in the DFT code (2 atoms): 15 s on 8 vCPUs (AMD EPYC).", "r²SCAN relaxation of a fault, with single points of it and of the perfect crystal, in the DFT code (10 atoms): 122 s on 16 vCPUs (AMD EPYC).", "a search of a guest's sites and forms on the learned potential PET-MAD (120 atoms): 27 s on 16 vCPUs (Intel Xeon).", "r²SCAN runs of the wide cell without a guest, in the DFT code, 2 runs (120 atoms): 108 to 317 s each on 16 vCPUs (AMD EPYC 9755).", "r²SCAN relaxation and single point of a guest at one site, in the DFT code, 4 runs (120 atoms): 963 to 1,923 s each on 16 vCPUs (AMD EPYC, Intel Xeon).", "PBEsol search for the perfect crystal's volume, in the DFT code (2 atoms): 27 s on 8 vCPUs (Intel Xeon).", "PBEsol single points on r²SCAN's structures, in the DFT code, 3 runs (120 atoms): 416 to 693 s each on 16 vCPUs (AMD EPYC, AMD EPYC 9755).", "RPBE search for the perfect crystal's volume, in the DFT code (2 atoms): 25 s on 8 vCPUs (Intel Xeon).", "RPBE single points on r²SCAN's structures, in the DFT code, 3 runs (120 atoms): 459 to 745 s each on 16 vCPUs (AMD EPYC)."]}